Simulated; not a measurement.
{"material": "amorphous SiO₂/largely crystalline HfO₂ with an oxide layer of Hg, at 3.6×10¹⁴ cations/cm²", "family": "thinner and thicker dipole layers between amorphous silica and largely crystalline hafnia", "design": {"dopant": "Hg", "codopant": null, "share": 50, "cations": 4}, "added_cations_1e14_per_cm2": {"Hg": 3.63}, "method": "Learned potentials made this structure. NEP89 quenched the two films, and PET-MAD relaxed them, and then, with every mass set to 25 u, melted the middle of the stack at 5000 K, held it at 3200 K for 4.5 ps, cooled it to 1400 K in 9 ps and then to 100 K, and relaxed it. r²SCAN at 500 eV (PAW, Γ point, dipole correction) then relaxed it for up to 12 steps, towards 0.12 eV/Å. Atoms tagged 0 stayed where the potentials put them, and those tagged 2 moved as one body. The undoped stacks' and crystalline oxides' values were calculated beforehand in the DFT code, with the same PAW files. A threshold shift is the vacuum step of a blank, which is the same stack with a layer of HfO₂, less this stack's. The blank's layer has as many cations as this one. What HSE06 adds to the blank is taken from a blank with eight. No cell was tested for whether bonds still join the silica to the hafnia.", "check_against_measurements": "At this dose the method failed its check. With La, Al and Y, mean shifts from the blank were 0.165 V off, where predicting no shift gives 0.166, though the three came out in the measured order. From the stack with no layer, which wasn't the check's zero, they were 0.05 V off. The measured values were interpolated or scaled from other doses, and the other elements and quantities are unchecked at this one. No measured shift was compared for Hg.", "limits": "There is no silicon channel, gate metal or fixed charge, and the layer was put at the interface by hand. The potentials have no explicit long-range electrostatics. PET-MAD's energies favour large dipoles more than r²SCAN's do, so it probably exaggerates differences between layers. The slab's free faces can set its gap. The melt's height is fixed by an assumed volume for each oxide, which the added thickness mostly repeats.", "note": "This is one small glass. Its step scatters from glass to glass by 0.6 to 1.2 V, depending on the layer, so only the mean of many is a prediction. A state's shares are as the DFT code divides it among the atoms, and another division would give other shares.", "zero_of_the_shifts": "The blank only adds HfO₂ to HfO₂, which should shift nothing, yet its vacuum step lies 0.21 ± 0.05 V from that of the stack with no layer, for an unknown cause. So the zero of these shifts is unsure by about that much, and those from the blank were mostly more negative than the measured ones.", "threshold_shift_of_all_cells_V": {"mean": -0.625, "standard_error": 0.087, "cells": 96, "mean_from_the_stack_with_no_layer": -0.365}, "r2SCAN": {"vacuum_step_hafnia_less_silica_eV": 0.511, "slab_gap_eV": 0.46, "highest_filled_state_shares": {"O": 0.95, "Si": 0.0, "Hf": 0.05, "Hg": 0.0}, "lowest_empty_state_shares": {"O": 0.44, "Si": 0.03, "Hf": 0.0, "Hg": 0.53}, "threshold_shift_V": -1.892, "largest_force_left_eV_per_angstrom": 0.762, "dopants": {"Hg": {"effective_coordination_number": 2.01, "oxygen_bond_angstrom": 2.072, "share_of_its_oxygens_on_Si": 0.57, "share_of_its_oxygens_on_Hf": 0.43}}, "Si_O_Si_bridges": 42, "oxygens_on_one_Si": 12, "O_O_bonds": 0}, "structure_from_the_learned_potentials": {"cell_angstrom": [10.5, 10.5, 28.0], "elements": "O O Si O O O O O O O Si O O O Si Si O O Si Si O O Si Si O O Si O Si Si O Si Si Si Si Si O Si Si O Si O Si O O O O O Si O O O O O O Si O O O O O O O Si O O Si O O O O O Hf O O Hf O O O O O Hf Hf Hf O Hf O O O O Hf O O O Hf O O Hf Hf O O O O O O O Hf O O O Hf Hf Hf O O O O O O O O Hf O O O Hf Hf Hf O Hf O Hf O O Hf O O O O Hf Hf Hf O O O Hg Hg O O Hg Hg O", "tags": "01011101001011010000100101111100011100000000010100001111011111011111100021121221221111222221221111221121121221112112212122112112122221121122122111111111", "positions_angstrom": [[8.918, 8.432, 8.484], [3.21, 0.369, 12.519], [9.775, 1.052, 7.251], [7.754, 10.14, 10.218], [9.6, 8.5, 11.067], [5.479, 0.557, 11.188], [4.837, 8.443, 8.082], [8.795, 5.253, 14.333], [6.283, 1.078, 8.698], [0.777, 1.049, 6.663], [5.777, 8.217, 13.232], [5.702, 6.305, 5.654], [0.876, 10.341, 10.746], [4.956, 6.696, 10.1], [7.134, 6.383, 6.526], [2.618, 1.379, 13.674], [3.78, 4.45, 5.399], [2.109, 9.531, 5.539], [1.842, 8.138, 6.38], [5.511, 2.351, 8.053], [1.712, 4.661, 18.916], [2.535, 3.349, 7.353], [4.111, 5.93, 6.05], [7.938, 3.906, 10.537], [6.579, 3.515, 7.83], [9.678, 0.143, 12.72], [0.532, 1.228, 10.014], [1.093, 8.617, 12.686], [0.064, 9.508, 11.89], [8.392, 8.665, 10.007], [4.159, 5.885, 7.674], [8.142, 3.76, 7.552], [2.794, 3.078, 8.922], [10.146, 1.71, 12.656], [9.568, 8.569, 16.638], [9.574, 4.424, 13.158], [8.94, 2.442, 6.951], [2.239, 0.499, 6.237], [9.228, 8.556, 6.894], [8.087, 7.658, 6.124], [5.133, 6.892, 8.517], [8.111, 5.044, 6.527], [3.501, 2.99, 6.088], [4.367, 2.756, 9.121], [4.866, 2.257, 6.578], [10.278, 2.184, 11.084], [2.849, 6.98, 5.731], [6.632, 4.873, 10.661], [3.508, 9.333, 8.412], [3.264, 0.193, 7.518], [6.653, 6.576, 8.069], [2.259, 8.384, 7.949], [6.169, 6.789, 12.531], [8.627, 8.836, 15.354], [0.604, 4.884, 13.101], [4.181, 10.104, 11.48], [0.204, 7.961, 6.437], [2.404, 4.315, 9.91], [7.432, 2.339, 10.708], [9.288, 2.802, 13.455], [4.535, 8.733, 12.282], [1.15, 1.783, 13.148], [8.663, 4.085, 9.063], [6.754, 0.91, 10.257], [3.565, 9.715, 9.996], [8.894, 4.55, 11.665], [6.323, 6.429, 10.975], [1.89, 1.818, 9.405], [8.41, 1.139, 15.716], [9.102, 10.183, 6.642], [2.8, 1.732, 5.306], [9.939, 0.973, 8.871], [10.442, 7.873, 22.267], [5.244, 4.97, 19.119], [5.564, 1.155, 15.307], [6.941, 2.625, 22.27], [3.168, 2.047, 17.599], [1.694, 3.919, 22.642], [3.442, 1.15, 20.88], [0.318, 2.013, 17.684], [10.44, 9.125, 20.684], [3.442, 2.624, 22.268], [6.895, 8.873, 18.564], [10.18, 3.81, 18.533], [8.522, 2.55, 18.951], [7.24, 10.244, 15.026], [8.692, 1.48, 22.694], [3.442, 6.401, 20.882], [6.943, 6.4, 20.882], [8.69, 9.168, 22.642], [8.692, 5.288, 21.169], [0.142, 4.92, 16.899], [10.443, 6.403, 20.878], [1.691, 1.478, 22.692], [4.954, 0.883, 17.243], [3.498, 9.948, 16.982], [1.96, 10.348, 18.999], [8.989, 1.119, 17.582], [3.442, 7.874, 22.269], [5.191, 1.478, 22.694], [2.032, 7.473, 18.56], [0.018, 7.287, 16.322], [10.441, 1.151, 20.881], [6.846, 9.427, 13.233], [5.462, 7.944, 14.81], [5.192, 6.728, 22.694], [1.748, 0.608, 17.122], [6.941, 9.124, 20.685], [10.441, 3.875, 20.688], [7.394, 7.482, 10.388], [5.013, 6.45, 16.133], [1.721, 6.167, 17.188], [6.943, 7.873, 22.269], [5.166, 7.798, 18.047], [8.353, 10.339, 18.986], [5.188, 3.919, 22.642], [8.688, 3.92, 22.644], [8.487, 7.93, 17.721], [6.942, 1.151, 20.882], [6.574, 10.026, 16.949], [8.694, 6.728, 22.694], [5.192, 0.038, 21.169], [8.739, 5.202, 19.077], [3.533, 5.125, 17.069], [3.441, 3.874, 20.684], [3.676, 3.808, 18.541], [7.061, 4.085, 18.457], [1.69, 0.038, 21.167], [5.596, 2.683, 17.994], [5.191, 5.288, 21.17], [5.191, 9.168, 22.642], [8.69, 0.039, 21.169], [6.941, 3.873, 20.686], [5.177, 10.306, 19.059], [3.44, 8.833, 18.651], [1.69, 9.169, 22.64], [2.316, 0.768, 15.138], [8.477, 3.784, 16.906], [3.442, 9.123, 20.685], [10.442, 2.624, 22.27], [8.783, 5.635, 16.238], [1.691, 5.289, 21.17], [1.69, 6.728, 22.694], [6.823, 5.697, 16.938], [3.431, 2.779, 13.566], [5.377, 3.175, 14.887], [0.944, 6.32, 10.118], [5.176, 5.141, 14.742], [10.378, 9.955, 17.021], [2.044, 7.991, 14.268], [2.324, 3.968, 12.07], [2.932, 7.142, 15.821]]}, "structure_after_r2SCAN": {"cell_angstrom": [10.5, 10.5, 28.0], "elements": "O O Si O O O O O O O Si O O O Si Si O O Si Si O O Si Si O O Si O Si Si O Si Si Si Si Si O Si Si O Si O Si O O O O O Si O O O O O O Si O O O O O O O Si O O Si O O O O O Hf O O Hf O O O O O Hf Hf Hf O Hf O O O O Hf O O O Hf O O Hf Hf O O O O O O O Hf O O O Hf Hf Hf O O O O O O O O Hf O O O Hf Hf Hf O Hf O Hf O O Hf O O O O Hf Hf Hf O O O Hg Hg O O Hg Hg O", "tags": "01011101001011010000100101111100011100000000010100001111011111011111100021121221221111222221221111221121121221112112212122112112122221121122122111111111", "positions_angstrom": [[8.918, 8.432, 8.484], [3.126, 0.364, 12.192], [9.775, 1.052, 7.251], [7.863, 10.087, 10.211], [9.734, 8.272, 10.975], [5.58, 0.501, 11.173], [4.837, 8.443, 8.082], [9.286, 5.138, 14.243], [6.283, 1.078, 8.698], [0.777, 1.049, 6.663], [6.084, 8.11, 13.155], [5.702, 6.305, 5.654], [0.974, 10.104, 10.472], [4.95, 6.664, 10.086], [7.134, 6.383, 6.526], [2.842, 1.179, 13.598], [3.78, 4.45, 5.399], [2.109, 9.531, 5.539], [1.842, 8.138, 6.38], [5.511, 2.351, 8.053], [2.57, 4.094, 18.485], [2.535, 3.349, 7.353], [4.111, 5.93, 6.05], [7.92, 3.826, 10.498], [6.579, 3.515, 7.83], [10.044, -0.153, 12.652], [0.623, 1.098, 9.956], [1.37, 8.232, 12.334], [0.308, 9.277, 11.69], [8.424, 8.578, 10.012], [4.159, 5.885, 7.674], [8.142, 3.76, 7.552], [2.794, 3.078, 8.922], [10.405, 1.472, 12.781], [10.402, 8.066, 16.106], [9.675, 4.165, 13.037], [8.94, 2.442, 6.951], [2.239, 0.499, 6.237], [9.228, 8.556, 6.894], [8.087, 7.658, 6.124], [5.133, 6.892, 8.517], [8.111, 5.044, 6.527], [3.501, 2.99, 6.088], [4.367, 2.756, 9.121], [4.866, 2.257, 6.578], [10.584, 1.933, 11.209], [2.849, 6.98, 5.731], [6.602, 4.765, 10.594], [3.508, 9.333, 8.412], [3.264, 0.193, 7.518], [6.653, 6.576, 8.069], [2.259, 8.384, 7.949], [6.108, 6.641, 12.438], [9.504, 8.421, 14.802], [0.762, 4.491, 12.606], [4.298, 10.039, 11.448], [0.204, 7.961, 6.437], [2.442, 4.268, 9.996], [7.523, 2.251, 10.692], [9.38, 2.585, 13.338], [4.727, 8.81, 12.441], [1.294, 1.67, 13.524], [8.663, 4.085, 9.063], [6.833, 0.841, 10.219], [3.662, 9.604, 10.0], [8.874, 4.451, 11.633], [6.325, 6.326, 10.905], [1.929, 1.771, 9.332], [9.3, 0.694, 15.225], [9.102, 10.183, 6.642], [2.8, 1.732, 5.306], [9.939, 0.973, 8.871], [11.315, 7.253, 21.872], [6.07, 4.387, 18.734], [6.366, 0.695, 14.916], [7.815, 2.005, 21.874], [3.987, 1.503, 17.251], [2.568, 3.298, 22.246], [4.315, 0.53, 20.484], [1.094, 1.463, 17.279], [11.314, 8.504, 20.288], [4.315, 2.004, 21.872], [7.758, 8.364, 18.176], [11.05, 3.23, 18.169], [9.366, 1.967, 18.539], [8.081, 9.815, 14.626], [9.565, 0.859, 22.298], [4.315, 5.781, 20.486], [7.816, 5.78, 20.486], [9.564, 8.548, 22.246], [9.566, 4.668, 20.773], [0.921, 4.42, 16.553], [11.316, 5.782, 20.482], [2.564, 0.857, 22.296], [5.775, 0.35, 16.863], [4.314, 9.437, 16.605], [2.793, 9.74, 18.637], [9.746, 0.556, 17.17], [4.315, 7.254, 21.873], [6.065, 0.858, 22.298], [2.927, 6.914, 18.047], [0.897, 6.821, 15.815], [11.315, 0.531, 20.486], [7.29, 9.119, 12.87], [6.112, 7.735, 14.722], [6.066, 6.108, 22.298], [2.533, 0.073, 16.85], [7.814, 8.503, 20.29], [11.314, 3.255, 20.292], [7.442, 7.376, 10.38], [5.842, 5.947, 15.794], [2.539, 5.613, 16.71], [7.816, 7.253, 21.873], [6.028, 7.281, 17.614], [9.261, 9.715, 18.59], [6.061, 3.298, 22.247], [9.562, 3.3, 22.248], [9.276, 7.341, 17.112], [7.815, 0.531, 20.486], [7.584, 9.666, 16.594], [9.568, 6.107, 22.298], [6.065, -0.583, 20.773], [9.587, 4.645, 18.63], [4.39, 4.661, 16.661], [4.315, 3.254, 20.288], [4.496, 3.283, 18.154], [7.858, 3.471, 18.113], [2.564, -0.582, 20.771], [6.405, 2.125, 17.592], [6.065, 4.668, 20.774], [6.064, 8.548, 22.246], [9.564, -0.581, 20.773], [7.815, 3.253, 20.29], [6.067, 9.72, 18.63], [4.306, 8.272, 18.259], [2.563, 8.548, 22.244], [2.971, 0.234, 14.857], [9.182, 3.285, 16.508], [4.315, 8.502, 20.289], [11.315, 2.004, 21.874], [9.516, 5.226, 16.204], [2.564, 4.668, 20.774], [2.564, 6.108, 22.298], [7.521, 5.179, 16.68], [3.718, 2.558, 13.541], [6.28, 2.705, 14.564], [0.834, 6.168, 11.407], [6.036, 4.643, 14.355], [11.176, 9.429, 16.586], [2.65, 7.626, 13.882], [3.116, 3.489, 11.822], [3.647, 6.518, 15.195]]}, "run_times": ["melt and quench of 2 cells with the learned potential PET-MAD, 64 runs (152 atoms): 1,968 to 5,319 s each on 4 vCPUs (AMD EPYC, Intel Xeon).", "r²SCAN relaxation, 122 runs (152 atoms): 125 to 1,780 s each on 16 vCPUs (AMD EPYC, Intel Xeon).", "HSE06 single point, 4 runs (152 atoms): 335 to 426 s each on 16 vCPUs (AMD EPYC)."]}